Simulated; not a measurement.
{"formula": "Ba2Rh3Sn", "space_group": "R-3m", "property": "Bader charges", "method": {"name": "r²SCAN, with Bader's analysis of the density", "program": "our DFT code", "known_error": "In our tests on over 100 crystals, our DFT code's and VASP's mean charges of an element differed by 0.01 e in the median, and by about 0.3 e at most, in perchlorates, where our DFT code's match a calculation with all the electrons."}, "notes": ["A Bader charge is not an oxidation state: in a salt it's usually smaller, and in an alloy it also counts how the atoms share the space.", "Our own script averages the atoms' charges, and gives any maximum of the density on a bond between two like atoms of a non-metal or metalloid to those atoms.", "Electrons between the atoms, as in an electride, count as an atom's unless the density has a maximum there.", "The values leave out spin–orbit coupling."], "values": {"mean_charges_e": {"Ba": 1.1, "Rh": -0.76, "Sn": 0.07}, "mean_basin_volumes_Å3": {"Ba": 23.0, "Rh": 21.9, "Sn": 20.9}}, "structure": {"cell": {"a": 6.008, "c": 12.711}, "sites": [["Ba", "6c", 0, 0, 0.3688], ["Rh", "9d", 0.5, 0, 0.5], ["Sn", "3a", 0, 0, 0]], "relaxed_in": "r²SCAN", "starting_structure": "a calculated one from the Alexandria database"}, "ground_state": {"method": "r²SCAN", "program": "our DFT code", "energy_above_hull_meV_per_atom": 14, "magnetic_order": "none"}, "run_times": {"this_property": ["Our DFT code, r²SCAN single point with Bader charges (6 atoms, 676 k-points): 15 s on 4 vCPUs (AMD EPYC)."]}}